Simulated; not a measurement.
{"formula": "Mg4Sb2O9", "space_group": "P-3c1", "property": "point defect", "of": {"defect": "Fe on Mg's site", "site": ["Mg", "4d", "1/3", "2/3", 0.3131]}, "method": {"name": "r²SCAN supercell at one k-point, searched from several starting structures in PBEsol, relaxed in VASP, given its energies by single points in our DFT code, corrected for its size, and set against HSE06's band edges", "program": "VASP 6.6.1 for the supercells' structures, with our DFT code for their energies, our DFT code for the band edges and the permittivity, and pydefect 0.10.1 for the correction", "known_error": "Twenty-nine levels of Ti to Cu, nearly all in tetrahedral semiconductors, were 0.2 eV from measured ones on average, but both in gaps of over 3.5 eV were 0.8 too high; formation energies were 0.5 eV off for Schottky and Frenkel pairs, nearly all in halides, and a like calculation of neutral oxygen vacancies was 0.8 eV off. All those tests but the oxygen vacancies' had VASP's energies for the supercells, and not our DFT code's. The cells weren't relaxed again in our DFT code, which would usually change the energies only slightly. A capture's relaxation and emission peak are more sensitive to that."}, "notes": ["The remaining notes are on the crystal's structure and ground state.", "The gap in r²SCAN is typically 20 to 30% too narrow, by our tests."], "caution": "Some of these results are doubtful; see the notes after them.", "values": {"host_band_gap_eV": 4.82, "stable_charges": [3, 2, 1, 0], "transition_levels": [{"charges": "+3/+2", "above_valence_band_eV": 0.73, "below_conduction_band_eV": 4.09}, {"charges": "+2/+1", "above_valence_band_eV": 0.95, "below_conduction_band_eV": 3.87}, {"charges": "+1/0", "above_valence_band_eV": 3.54, "below_conduction_band_eV": 1.28}], "formation_energy_with_fermi_level_at_valence_band_top_eV": {"+3": -4.22, "+2": -3.49, "+1": -2.54, "0": 1.01}, "formation_energy_with_fermi_level_in_mid_gap_eV": -0.12, "growth_for_these_energies": {"favours_the_defect": "most", "chemical_potentials_from_elements_at_0_K_eV": {"Fe": -1.11, "Mg": -3.91}, "in_equilibrium_with": ["solid MgSb₂O₆ from the Materials Project", "solid MgFe₂O₄ from the Materials Project", "solid MgSb₂O₄ from the Materials Project"]}, "unpaired_electrons": {"+3": 3, "+2": null, "+1": 5, "0": 4}, "capture_of_a_carrier": {"charge_before": 0, "captures": "hole", "zero_phonon_line_eV": 3.54, "relaxation_energy_eV": 0.9, "mean_phonon_energy_meV": 72, "huang_rhys_factor": 12.5, "classical_barrier_to_nonradiative_capture_eV": 1.93, "emission_peak_if_radiative_eV": 2.64, "emission_width_at_300_K_eV": 0.64}}, "structure": {"cell": {"a": 5.169, "c": 13.962}, "sites": [["Mg", "4d", "1/3", "2/3", 0.0175], ["Mg", "4d", "1/3", "2/3", 0.3131], ["Sb", "4c", 0, 0, 0.1441], ["O", "6f", 0.2864, 0, 0.25], ["O", "12g", 0.0288, 0.3525, 0.9144]], "relaxed_in": "r²SCAN", "starting_structure": "a calculated one from the Alexandria database"}, "ground_state": {"method": "r²SCAN", "program": "our DFT code", "energy_above_hull_meV_per_atom": 0, "magnetic_order": "none"}, "notes_on_the_results": {"notes": ["Charges from +4 to −2 were calculated, in a supercell of 120 atoms whose images lie 10.3 Å apart. There, at one mean-value k-point, away from Γ, VASP relaxed 36 defect structures with PBEsol, and then, with r²SCAN, the best at each charge that the defect held. A relaxation stops, often at its first step in the second functional, once it is predicted to gain under 4 meV more in the first or 8 meV in the second, and that gain is counted. One that runs out of steps may have up to 50 meV left. The size correction (after Kumagai and Oba) uses a static permittivity of 8.3 to 11.1 by axis. Of two sites it is on the one that is lowest at a charge of 0, by 0.28 eV in PBEsol. Its other charges were started only there, and on another site its levels may differ.", "Aligned by the mean electrostatic potential, HSE06's valence-band top lies 0.87 eV below r²SCAN's, and its conduction-band bottom 0.27 eV above r²SCAN's, whose gap is 3.68 eV with the supercell's settings. These values leave out spin–orbit coupling, which hardly changes the ground state's gap. Unless it is said below, a deep level stays put while those edges move, so its depth changes by that edge's shift.", "The formation energies and levels are from single points in our DFT code with r²SCAN, at the same k-point, on the structures that VASP relaxed: the perfect cell's and the defect's at charges of +4, +3, +2, +1 and 0. The elements' energies are our DFT code's too, as the chemical potentials are. The structures, the spins, the orbitals that decide which states count and the relaxation that follows a capture are VASP's. So are r²SCAN's own gap and band edges above, and the energy by which the perfect crystal traps a carrier, which therefore compares only roughly with the energies here. Any other structure's energy is VASP's, plus the two codes' difference at the nearest of those charges.", "At a charge of 0, with four unpaired electrons and 92% of the atoms' spin on one Fe, it has 6 O at 2.04 to 2.22 Å, where Mg had 6 O at 2.05 to 2.14 Å. At a charge of +1, with five unpaired electrons and 86% of the atoms' spin on one Fe, it has 6 O at 2.00 to 2.09 Å, where Mg had 6 O at 2.05 to 2.14 Å. At a charge of +2, with four unpaired electrons and 87% of the atoms' spin on one Fe, it has 6 O at 1.84 to 2.06 Å, where Mg had 6 O at 2.05 to 2.14 Å. At a charge of +3, with three unpaired electrons and 84% of the atoms' spin on one Fe, it has 6 O at 1.85 to 1.93 Å, where Mg had 6 O at 2.05 to 2.14 Å.", "At a charge of 0 the defect can capture a hole from the valence-band top, which frees 3.54 eV. The atoms then move, by 1.2 amu^½ Å in mass-weighted distance, and give 0.90 eV to phonons, so the emission peaks at 2.64 eV. Of that relaxation, 0.32 eV is the correction for the cell's size, mostly for the ions' polarisation beyond it. The motion and its forces are only those within the cell. By the forces that set off that motion, the phonons' mean energy is 72 meV, and so the Huang–Rhys factor is 13. That makes the band 0.60 eV wide at half its height in the cold, and 0.64 eV at 300 K. The two states' parabolas cross 1.9 eV up, which is the classical barrier to capture without light. Any error in HSE06's gap passes into these energies. Stiff modes rule the phonons' mean energy, so the Huang–Rhys factor is a lower bound. This isn't the light of a transition within Fe's own d or f shells, which wasn't calculated. The hole is taken from its band's edge, though by this method it first traps itself in this crystal, by 0.73 eV, which would lower the zero-phonon line by as much. In our tests in GaN, this method's emission peaks were 0.15 to 0.9 eV too low.", "At a charge of +4 at least one starting structure didn't settle, or rearranged the whole cell, and is left out. Where Fe has a partly filled d or f shell, its levels are less sure, since r²SCAN misplaces such a shell. The spin isn't settled, since with two unpaired electrons the charge of +2 lies only about 0.04 eV higher than with four.", "With the Fermi level at the valence-band top, the formation energy is −2.30 eV at a charge of +4. By these runs that charge is never stable, and in a larger cell the defect may not keep it.", "O₂ is taken as no richer than at 1000 K and 1 bar, and all else is at 0 K. With the Fermi level less than 2.54 eV above the valence-band top its energy is below zero, so it would form until it had pushed the Fermi level back.", "The size correction reaches 1.7 eV, so the energy at a charge of +3 is less sure. The level (+3/+2) lies inside r²SCAN's own valence band, and would leave the gap if it moved with that edge to HSE06's. By this method, the last hole at a charge of +3 and +2 is bound hardly more deeply, if at all, than one that traps itself in the perfect crystal, which gains 0.73 eV with its self-interaction avoided. So it may belong or pass to the host, and those charges may not be stable. The charge +2 is stable by only 0.11 eV, which is within this method's error, so it may not be stable at all. An electron that might trap itself beside it wasn't sought. Only the nearest neighbours are listed, so longer bonds may be left out. HSE06 often makes so wide a gap too narrow, by a few tenths of an eV or, in the widest, by over 2 eV, so levels may lie further from one edge or both than is given, and one just inside the true gap may be missed. The edges' error also passes into the formation energies of charged states, and of those with a shallow or localised carrier."]}, "run_times": {"this_property": ["Our DFT code, HSE06 single point (30 atoms, 36 k-points): 46 s on 16 vCPUs (AMD EPYC).", "Our DFT code, r²SCAN single point with band energies (30 atoms, 72 k-points, bands at 4 k-points): 16 s on 4 vCPUs (AMD EPYC).", "Our DFT code, r²SCAN DFPT Γ-point phonons, permittivity and Born charges with their ground state (30 atoms, 36 k-points, further k-points of its own for the field's response): 64 s on 16 vCPUs (AMD EPYC).", "pydefect, finite-size charge corrections, 38 runs: 2 to 4 s each on 4 vCPUs, summing to 93 s.", "Our DFT code, r²SCAN single point, 6 runs (120 atoms, 1 k-point): from 37 s (charged cell) to 3.6 min (spin-polarised, charged cell) on 4 vCPUs (Intel Xeon), summing to 13 min.", "Its runs, timed or not, include those on the perfect crystal, and any on an element, but not those behind its hull of competing phases."]}}